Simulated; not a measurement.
{"material": "amorphous SiO₂/largely crystalline HfO₂ with an oxide layer of 75% Ti and 25% In", "family": "dipole layers between amorphous silica and largely crystalline hafnia", "design": {"dopant": "In", "codopant": "Ti", "share": 75}, "added_cations_1e14_per_cm2": {"In": 1.81, "Ti": 5.44}, "method": "Learned potentials made this structure. NEP89 quenched the two films, and PET-MAD relaxed them, and then, with every mass set to 25 u, melted the middle of the stack at 5000 K, held it at 3200 K for 4.5 ps, cooled it to 1400 K in 9 ps and then to 100 K, and relaxed it. r²SCAN at 500 eV (PAW, Γ point, dipole correction) then relaxed it for up to 12 steps, towards 0.12 eV/Å. Atoms tagged 0 stayed where the potentials put them, and those tagged 2 moved as one body. The undoped stacks' and crystalline oxides' values were calculated beforehand in the DFT code, with the same PAW files. A threshold shift is the vacuum step of a blank, which is the same stack with a layer of HfO₂, less this stack's.", "check_against_measurements": "This method missed its check: for six elements, differences between mean shifts were 0.32 V off, where 0.25 was allowed and predicting no change gives 0.44. That supports a large change's direction, and not its size. The other quantities are unchecked. No measured shift was compared for In. Measured with Ti alone, in other stacks: about +0.25 V for 1 nm of its oxide (Maeng et al., Applied Physics Letters 96, 082905, 2010).", "limits": "There is no silicon channel, gate metal or fixed charge, and the layer was put at the interface by hand. The potentials have no explicit long-range electrostatics. PET-MAD's energies favour large dipoles more than r²SCAN's do, so it probably exaggerates differences between layers. The slab's free faces can set its gap. The melt's height is fixed by an assumed volume for each oxide, which the added thickness mostly repeats.", "note": "This is one small glass. Its step scatters from glass to glass by 0.6 to 1.2 V, depending on the layer, so only the mean of many is a prediction. A state's shares are as the DFT code divides it among the atoms, and another division would give other shares.", "zero_of_the_shifts": "The blank only adds HfO₂ to HfO₂, which should shift nothing, yet its vacuum step lies 0.26 ± 0.05 V from that of the stack with no layer, for an unknown cause. So the zero of these shifts is unsure by about that much, and those from the blank were mostly more negative than the measured ones. This layer's mean shift is negative from the blank and positive from the stack with no layer, so the calculation doesn't show which way it moves a threshold.", "threshold_shift_of_all_cells_V": {"mean": -0.133, "standard_error": 0.06, "cells": 127, "mean_from_the_stack_with_no_layer": 0.128}, "r2SCAN": {"vacuum_step_hafnia_less_silica_eV": -0.631, "slab_gap_eV": 3.187, "highest_filled_state_shares": {"Si": 0.0, "O": 0.95, "Hf": 0.04, "In": 0.0, "Ti": 0.0}, "lowest_empty_state_shares": {"Si": 0.02, "O": 0.19, "Hf": 0.0, "In": 0.0, "Ti": 0.79}, "threshold_shift_V": -0.974, "largest_force_left_eV_per_angstrom": 0.083, "dopants": {"In": {"effective_coordination_number": 4.24, "oxygen_bond_angstrom": 2.091, "share_of_its_oxygens_on_Si": 0.33, "share_of_its_oxygens_on_Hf": 0.33}, "Ti": {"effective_coordination_number": 4.12, "oxygen_bond_angstrom": 1.853, "share_of_its_oxygens_on_Si": 0.52, "share_of_its_oxygens_on_Hf": 0.4}}, "Si_O_Si_bridges": 39, "oxygens_on_one_Si": 18, "O_O_bonds": 0}, "structure_from_the_learned_potentials": {"cell_angstrom": [10.5, 10.5, 29.0], "elements": "Si Si O O Si O O Si O Si Si Si O O O O Si Si O O O O Si O O O O O Si O Si O O O O O Si O Si O Si O O O O O O O O O Si O Si Si Si Si O Si O O O O O Si Si O O O O O O Si O Hf O Hf O O O O O O O O O Hf O Hf Hf O O O O O O Hf Hf O Hf Hf O O O O O O Hf Hf O Hf Hf Hf O O Hf O Hf O O Hf O Hf O O Hf Hf O Hf O O O O O O Hf O O O O Hf O Hf O O O O O O O O O O In Ti O O O O Ti Ti Ti Ti O O Ti In O", "tags": "01100001000110100010110101011010010101101011100000010111000111101101010122212111112121121221121211112112222111212221222222221211222111221122111111111111111111111111111", "positions_angstrom": [[4.136, 7.156, 6.414], [6.4, 1.4, 14.383], [7.656, 3.099, 11.293], [8.192, 3.64, 8.733], [0.783, 10.255, 6.066], [3.46, 0.611, 9.098], [5.888, 6.121, 8.633], [2.597, 7.49, 10.654], [10.328, 5.417, 8.011], [1.398, 2.364, 6.56], [1.23, 7.497, 5.986], [2.352, 8.919, 15.125], [5.687, 1.23, 15.819], [1.045, 3.868, 6.136], [3.137, 0.535, 11.784], [9.166, 0.664, 8.932], [3.33, 0.616, 7.491], [4.938, 7.411, 9.03], [4.262, 7.256, 10.484], [4.761, 0.127, 6.952], [3.956, 9.06, 14.792], [1.583, 9.776, 13.969], [5.347, 4.935, 7.611], [8.409, 8.539, 14.245], [4.253, 4.158, 8.52], [5.961, 2.532, 13.284], [7.31, 9.97, 7.167], [1.514, 6.548, 9.875], [9.238, 6.741, 11.191], [4.71, 5.647, 6.295], [8.718, 3.711, 10.264], [0.608, 2.029, 7.941], [0.932, 1.259, 5.431], [0.996, 0.601, 10.172], [3.703, 7.352, 7.973], [2.427, 3.01, 10.031], [5.804, 9.42, 7.236], [5.127, 2.932, 10.728], [2.197, 2.492, 15.995], [8.168, 1.87, 6.786], [10.498, 1.502, 9.334], [9.794, 10.191, 6.663], [9.495, 3.807, 16.298], [7.976, 1.743, 14.765], [2.668, 7.184, 12.257], [0.265, 6.257, 5.542], [1.03, 7.616, 7.615], [5.348, 8.243, 6.168], [2.071, 10.156, 7.085], [5.714, 8.797, 8.739], [7.937, 3.423, 7.159], [10.096, 2.794, 10.3], [8.584, 0.428, 7.41], [2.54, 0.126, 10.354], [3.865, 3.741, 10.076], [7.565, 7.34, 13.536], [6.418, 3.913, 6.982], [10.377, 4.962, 6.449], [2.784, 7.264, 5.558], [2.365, 9.007, 10.254], [10.385, 7.192, 12.237], [9.247, 5.131, 10.85], [4.071, 5.547, 14.071], [0.256, 6.779, 8.78], [6.172, 3.354, 11.917], [7.869, 7.195, 11.915], [2.973, 2.084, 6.862], [9.552, 7.378, 9.691], [0.846, 8.879, 5.215], [6.01, 10.475, 13.628], [8.918, 4.305, 6.204], [5.541, 9.151, 14.47], [3.438, 0.313, 23.721], [10.058, 7.31, 22.257], [5.924, 2.061, 21.957], [8.262, 5.603, 19.705], [5.922, 5.56, 21.964], [4.911, 6.831, 16.562], [4.578, 7.217, 19.869], [2.267, 2.1, 17.636], [1.944, 9.478, 16.593], [1.596, 5.566, 18.118], [0.673, 9.059, 21.965], [7.603, 2.056, 17.551], [0.67, 5.561, 21.97], [0.486, 3.857, 18.441], [10.29, 9.195, 18.425], [2.145, 2.061, 23.349], [6.169, 0.332, 17.544], [8.686, 3.809, 23.726], [8.647, 2.066, 21.762], [1.023, 2.003, 12.862], [7.277, 0.326, 19.43], [3.4, 2.068, 21.765], [9.685, 0.355, 20.232], [10.058, 3.811, 22.254], [3.371, 1.996, 19.57], [3.519, 4.859, 11.268], [0.814, 0.32, 17.591], [8.51, 1.958, 19.597], [5.923, 9.06, 21.962], [9.821, 7.246, 20.074], [7.31, 3.742, 19.671], [3.398, 9.059, 21.768], [3.436, 3.81, 23.724], [8.644, 5.56, 21.769], [2.144, 5.559, 23.354], [3.394, 9.163, 19.642], [4.968, 1.889, 18.278], [8.582, 9.178, 19.645], [2.144, 9.059, 23.352], [0.358, 7.228, 18.327], [8.687, 0.313, 23.716], [8.685, 7.31, 23.727], [7.393, 9.059, 23.35], [5.937, 7.795, 13.546], [10.061, 0.311, 22.249], [6.245, 3.809, 23.775], [3.395, 5.56, 21.767], [7.395, 2.061, 23.346], [3.435, 7.31, 23.722], [4.811, 0.311, 22.251], [6.248, 0.312, 23.775], [0.995, 3.809, 23.781], [3.089, 5.529, 19.569], [7.393, 5.559, 23.352], [4.579, 3.766, 20.098], [5.832, 3.735, 18.241], [0.998, 0.312, 23.775], [0.995, 7.312, 23.785], [6.245, 7.311, 23.778], [9.633, 5.494, 18.222], [2.085, 7.587, 19.412], [2.1, 0.18, 19.23], [4.807, 3.81, 22.25], [8.647, 9.057, 21.767], [2.027, 3.681, 19.75], [4.205, 4.984, 18.039], [0.673, 2.062, 21.962], [4.808, 7.308, 22.251], [4.424, 0.346, 20.258], [5.873, 7.504, 18.198], [7.294, 7.389, 19.818], [7.516, 8.911, 17.832], [9.388, 0.001, 16.37], [7.802, 5.983, 14.357], [5.655, 4.109, 16.199], [9.475, 7.449, 16.57], [5.982, 4.959, 12.17], [4.827, 9.322, 18.168], [2.611, 4.044, 15.939], [6.455, 9.204, 15.832], [8.415, 5.564, 16.249], [1.233, 6.659, 13.351], [10.072, 1.967, 18.214], [1.783, 7.385, 14.973], [7.019, 5.658, 17.926], [1.105, 4.944, 13.158], [9.072, 2.047, 16.196], [2.239, 0.883, 13.395], [4.254, 5.168, 16.023], [4.513, 5.98, 12.485], [0.66, 1.798, 15.883], [9.827, 3.803, 20.1], [8.495, 8.95, 16.058], [1.389, 3.599, 11.671], [3.031, 1.639, 14.88]]}, "structure_after_r2SCAN": {"cell_angstrom": [10.5, 10.5, 29.0], "elements": "Si Si O O Si O O Si O Si Si Si O O O O Si Si O O O O Si O O O O O Si O Si O O O O O Si O Si O Si O O O O O O O O O Si O Si Si Si Si O Si O O O O O Si Si O O O O O O Si O Hf O Hf O O O O O O O O O Hf O Hf Hf O O O O O O Hf Hf O Hf Hf O O O O O O Hf Hf O Hf Hf Hf O O Hf O Hf O O Hf O Hf O O Hf Hf O Hf O O O O O O Hf O O O O Hf O Hf O O O O O O O O O O In Ti O O O O Ti Ti Ti Ti O O Ti In O", "tags": "01100001000110100010110101011010010101101011100000010111000111101101010122212111112121121221121211112112222111212221222222221211222111221122111111111111111111111111111", "positions_angstrom": [[4.136, 7.156, 6.414], [6.155, 1.11, 14.105], [7.597, 3.04, 11.254], [8.192, 3.64, 8.733], [0.783, 10.255, 6.066], [3.46, 0.611, 9.098], [5.888, 6.121, 8.633], [2.574, 7.459, 10.625], [10.328, 5.417, 8.011], [1.398, 2.364, 6.56], [1.23, 7.497, 5.986], [2.132, 8.72, 14.941], [5.398, 0.936, 15.507], [1.045, 3.868, 6.136], [3.065, 0.449, 11.768], [9.166, 0.664, 8.932], [3.33, 0.616, 7.491], [4.938, 7.411, 9.03], [4.235, 7.221, 10.468], [4.761, 0.127, 6.952], [3.716, 8.849, 14.538], [1.32, 9.488, 13.749], [5.347, 4.935, 7.611], [8.118, 8.312, 14.011], [4.253, 4.158, 8.52], [5.769, 2.327, 13.095], [7.31, 9.97, 7.167], [1.484, 6.518, 9.863], [9.129, 6.703, 11.085], [4.71, 5.647, 6.295], [8.688, 3.665, 10.263], [0.608, 2.029, 7.941], [0.932, 1.259, 5.431], [0.975, 0.538, 10.127], [3.703, 7.352, 7.973], [2.373, 2.918, 9.971], [5.804, 9.42, 7.236], [5.059, 2.836, 10.606], [1.843, 2.184, 15.781], [8.168, 1.87, 6.786], [10.496, 1.488, 9.325], [9.794, 10.191, 6.663], [9.147, 3.459, 15.932], [7.738, 1.354, 14.462], [2.57, 7.124, 12.212], [0.265, 6.257, 5.542], [1.03, 7.616, 7.615], [5.348, 8.243, 6.168], [2.071, 10.156, 7.085], [5.714, 8.797, 8.739], [7.937, 3.423, 7.159], [10.068, 2.754, 10.302], [8.584, 0.428, 7.41], [2.519, 0.078, 10.311], [3.796, 3.67, 10.01], [7.322, 7.106, 13.288], [6.418, 3.913, 6.982], [10.377, 4.962, 6.449], [2.784, 7.264, 5.558], [2.363, 8.964, 10.178], [10.212, 7.192, 12.173], [9.211, 5.094, 10.795], [3.786, 5.314, 13.883], [0.256, 6.779, 8.78], [6.077, 3.236, 11.811], [7.675, 7.072, 11.679], [2.973, 2.084, 6.862], [9.505, 7.37, 9.621], [0.846, 8.879, 5.215], [5.762, 10.208, 13.307], [8.918, 4.305, 6.204], [5.288, 8.926, 14.196], [3.071, -0.08, 23.396], [9.691, 6.918, 21.933], [5.557, 1.668, 21.633], [7.935, 5.2, 19.392], [5.555, 5.167, 21.64], [4.627, 6.502, 16.251], [4.227, 6.857, 19.594], [1.844, 1.868, 17.434], [1.742, 9.323, 16.387], [1.282, 5.173, 17.823], [0.306, 8.666, 21.64], [7.24, 1.73, 17.256], [0.303, 5.169, 21.646], [0.204, 3.47, 18.193], [9.971, 8.782, 18.104], [1.778, 1.669, 23.025], [5.812, -0.02, 17.224], [8.319, 3.417, 23.401], [8.28, 1.673, 21.437], [0.875, 1.893, 12.77], [6.952, -0.084, 19.055], [3.033, 1.675, 21.441], [9.344, -0.032, 19.88], [9.69, 3.418, 21.93], [3.032, 1.636, 19.29], [3.418, 4.808, 11.153], [0.438, -0.032, 17.393], [8.148, 1.581, 19.277], [5.556, 8.667, 21.638], [9.481, 6.848, 19.743], [6.956, 3.356, 19.369], [3.031, 8.666, 21.444], [3.069, 3.417, 23.399], [8.277, 5.167, 21.444], [1.777, 5.167, 23.03], [3.06, 8.802, 19.314], [4.587, 1.51, 17.935], [8.251, 8.766, 19.33], [1.777, 8.666, 23.028], [0.034, 6.819, 17.998], [8.32, -0.08, 23.391], [8.318, 6.918, 23.403], [7.026, 8.666, 23.026], [5.671, 7.534, 13.299], [9.694, -0.082, 21.924], [5.878, 3.416, 23.451], [3.028, 5.167, 21.443], [7.028, 1.669, 23.021], [3.068, 6.917, 23.398], [4.444, -0.082, 21.926], [5.88, -0.08, 23.451], [0.628, 3.416, 23.457], [2.752, 5.18, 19.274], [7.026, 5.166, 23.028], [4.244, 3.361, 19.772], [5.505, 3.337, 17.924], [0.631, -0.081, 23.451], [0.628, 6.92, 23.46], [5.878, 6.918, 23.453], [9.318, 5.092, 17.903], [1.76, 7.223, 19.06], [1.751, -0.156, 18.983], [4.44, 3.417, 21.926], [8.28, 8.664, 21.443], [1.686, 3.351, 19.534], [3.915, 4.664, 17.768], [0.306, 1.67, 21.638], [4.441, 6.916, 21.927], [4.098, -0.03, 19.926], [5.542, 7.096, 17.936], [6.947, 6.976, 19.552], [7.218, 8.41, 17.53], [9.062, -0.337, 16.162], [7.55, 5.736, 14.071], [5.307, 3.762, 15.893], [9.22, 7.06, 16.229], [5.85, 4.826, 12.099], [4.524, 8.926, 17.865], [2.264, 3.724, 15.651], [6.182, 8.972, 15.561], [8.104, 5.218, 15.956], [1.071, 6.584, 13.232], [9.704, 1.634, 17.9], [1.597, 7.168, 14.908], [6.708, 5.273, 17.616], [0.91, 4.882, 13.02], [8.779, 1.713, 15.914], [1.985, 0.653, 13.274], [3.929, 4.845, 15.78], [4.399, 5.874, 12.409], [0.338, 1.456, 15.604], [9.47, 3.418, 19.793], [8.218, 8.599, 15.84], [1.348, 3.501, 11.629], [2.773, 1.281, 14.791]]}, "run_times": ["melt and quench of 2 cells with the learned potential PET-MAD, 64 runs (167 atoms): 2,274 to 6,223 s each on 4 vCPUs (AMD EPYC, Intel Xeon).", "r²SCAN relaxation, 128 runs (167 atoms): 106 to 886 s each on 16 vCPUs (AMD EPYC, Intel Xeon).", "HSE06 single point, 4 runs (167 atoms): 436 to 831 s each on 16 vCPUs (AMD EPYC, Intel Xeon)."]}